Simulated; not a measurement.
{"formula": "BaSr2UO6", "space_group": "Pc", "property": "orbital make-up of the electronic states", "method": {"name": "r²SCAN, with Löwdin's projections of the states", "program": "our DFT code", "known_error": "In our tests on 61 crystals, our DFT code and VASP agreed within 0.05 eV on a centre and 1 point on a share nine times in ten, but another choice of orbitals often changes a share by 10 to 60% of itself, and typically moves a centre by 0.1 eV, or by 0.3 for an early metal's d and 0.7 for a metal's p."}, "notes": ["Our DFT code projects the states on free atoms' orbitals, made orthogonal by Löwdin's method, and our own script averages over energy, so counts and shares are approximate.", "A shell's centre is the mean energy of the middle 80% of its filled states, over all its element's atoms, and its marks are the means around their 10% and 90% points. Its count includes its share of the bonds, so a formally empty shell has one too.", "What a shell has below the lowest energy that is counted, as in the 2s bands of N, O and F, is left out, so its count can be short.", "Energies are from the valence-band top, and states are counted down to −12 eV, or −17 for Ba 5p. A shell may have gaps between its marks, so its centre is a mean and needn't be a level. Weight in a distant band can pull a mark far out, and the centre too.", "In reality the 5f states of U are much changed by spin–orbit coupling and by correlation, which are left out, so their figures are only a rough guide.", "The shares of the highest filled and the lowest empty state are means over any states that are degenerate with them. Those within 0.3 eV can differ, since a flatter band nearby can outweigh that state.", "The rest of the states lies in shells that aren't named, such as most elements' outer s, or in no orbital, as between the atoms. Most metals' empty p shells aren't projected on, so their neighbours' counts and shares take in part of that weight.", "The empty d shells of Ba and Sr are projected on for the shares, and not for the counts.", "The d shells of Ba, Sr and U are wide enough to take in part of the neighbours' states, so their weight in the filled states can be too high.", "These states are calculated without spin–orbit coupling, which would split Ba 5p.", "The remaining notes are on the crystal's structure and ground state.", "Where empty 5f levels set the gap, that in r²SCAN can be far narrower than a hybrid functional's, and we haven't tested it against measurement.", "With spin–orbit coupling a gap in r²SCAN is usually too narrow, so it needn't be nearer the real one than the gap without."], "values": {"filled_shells": {"Ba 5p": {"electrons_per_atom": 5.9, "centre_eV": -10.51, "lower_mark_eV": -10.6, "upper_mark_eV": -9.6}, "U 6d": {"electrons_per_atom": 1.8, "centre_eV": -2.68, "lower_mark_eV": -3.4, "upper_mark_eV": -2.2}, "U 5f": {"electrons_per_atom": 2.5, "centre_eV": -1.49, "lower_mark_eV": -2.1, "upper_mark_eV": -0.3}, "O 2p": {"electrons_per_atom": 4.9, "centre_eV": -1.52, "lower_mark_eV": -2.8, "upper_mark_eV": -0.3}}, "shares_within_0.3_eV_of_the_valence_band_top_percent": {"O 2p": 82, "U 5f": 7, "Sr 4d": 2, "Ba 5d": 1, "the rest": 8}, "shares_within_0.3_eV_of_the_conduction_band_bottom_percent": {"U 5f": 98}, "shares_of_the_highest_filled_state_percent": {"O 2p": 80, "U 5f": 9, "the rest": 9}, "shares_of_the_lowest_empty_state_percent": {"U 5f": 97, "Sr 4d": 1, "Ba 5d": 1, "O 2p": 1}}, "structure": {"cell": {"a": 6.131, "b": 6.283, "c": 10.663, "beta": 125.02}, "sites": [["Ba", "2a", 0, 0.2141, 0], ["Sr", "2a", 0.2582, 0.2448, 0.7487], ["Sr", "2a", 0.5201, 0.3011, 0.4943], ["U", "2a", 0.7607, 0.2496, 0.2513], ["O", "2a", 0.1015, 0.2111, 0.4758], ["O", "2a", 0.4413, 0.3026, 0.0243], ["O", "2a", 0.5355, 0.0716, 0.303], ["O", "2a", 0.631, 0.4885, 0.8147], ["O", "2a", 0.8656, 0.027, 0.6851], ["O", "2a", 0.983, 0.4418, 0.2062]], "relaxed_in": "r²SCAN", "starting_structure": "a calculated one from the Materials Project"}, "ground_state": {"method": "r²SCAN", "program": "our DFT code", "energy_above_hull_meV_per_atom": 11, "magnetic_order": "none"}, "notes_on_the_results": {"notes": ["The highest energy at which Ba 5p holds most of the states is −10.37 eV, and the next band begins 7.10 eV above that."]}, "run_times": {"this_property": ["Our DFT code, r²SCAN single point with density of states, 2 runs (20 atoms, 48 k-points, 567-point k-mesh for the density of states): 57 s to 2.5 min each on 16 vCPUs.", "Of these, the runs added for the analysis of the shells (methods run: r²SCAN) used 40 vCPU-minutes.", "Of these, the runs added for the analysis of the band edges (methods run: r²SCAN) used 15 vCPU-minutes.", "A calculation may also rest on runs that weren't added for it."]}}